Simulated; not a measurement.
{"formula": "Au10Al2Bi", "space_group": "Fmmm", "property": "electric field gradients and quadrupole couplings", "method": {"name": "r²SCAN", "program": "dft", "known_error": "In our tests on 74 crystals, 83 quadrupole couplings of various elements lay typically 10% from the measured ones, and within 25% four times in five, though small ones can be far off."}, "notes": ["Spin–orbit coupling is left out, which can move the gradients at and beside Au and Bi. In our tests it moved some heavy elements' by next to nothing, and Bi's in Bi₂Se₃ by over half."], "caution": "Some of these results are doubtful; see the notes after them.", "structure": {"cell": {"a": 5.65, "b": 12.265, "c": 14.268}, "sites": [["Au", "8e", 0.25, 0.25, 0], ["Au", "16m", 0, 0.1184, 0.368], ["Au", "16m", 0, 0.1515, 0.163], ["Al", "8d", 0.25, 0, 0.25], ["Bi", "4a", 0, 0, 0]], "relaxed_in": "r²SCAN", "starting_structure": "a calculated one from the Alexandria database"}, "values": {"sites": null}, "ground_state": {"method": "r²SCAN", "program": "dft", "energy_above_hull_meV_per_atom": 65, "magnetic_order": "none"}, "notes_on_the_results": {"notes": ["The gradients are for atoms at rest. Vzz is the tensor's principal value of largest size, in 10²¹ V/m², and η its asymmetry. C_Q is the size of eQVzz/h, for ²⁰⁹Bi, which has spin 9/2 and Q = −422 mb (arXiv:2503.19488). A site's number counts its element's sites in the structure's order. None is given as a value, since a gradient at Bi didn't settle.", "The gradient at Bi didn't settle, since its Vzz of about +2.09 changes by 1.11 on a coarser mesh of k-points.", "Vzz at other sites: Au1 +17.0, Au2 +13.4 (with η = 0.94, so of unsure sign), Au3 +14.2, Al +1.14.", "At another element's site that isn't called unsure, a coarser mesh of k-points may change the gradient by up to a quarter, or by 0.04 × 10²¹ V/m² where it is small."]}, "run_times": {"this_property": ["r²SCAN single point with electric field gradients, 2 runs (13 atoms, 800 eV cutoff): 50 s (384 k-points) and 88 s (864 k-points) on 16 vCPUs (Intel Xeon)."]}}